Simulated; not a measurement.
{"formula": "NbP2Se6", "space_group": "P1", "property": "electronic permittivity and Born charges", "method": {"name": "HSE06 perturbation theory, with the ions held, on the structure from r²SCAN+rVV10, in its magnetic order", "program": "dft", "known_error": "In our tests of HSE06 on 15 magnetic insulators, beside four in which it gave no value or didn't finish, the electronic permittivity was typically 6% from the measured one, and no crystal's mean error was much over 10%, except in two compounds of Eu, whose values were 20 and 51% too high, but no tested crystal was made of layers or chains or had a moment on a 4d or 5d metal."}, "notes": ["The indices and the reflectance, at normal incidence, hold well below the gap and above the vibrations, and the polarisability is by Clausius and Mossotti's relation. A single permittivity is a mean over directions, and the single index and the reflectance follow from the mean electronic permittivity. The principal indices are listed lowest first, and the birefringence is their spread.", "Tensors have x along a and y in the plane of a and b, and a Born tensor is that of the atom at its site's listed position, with a row for each direction of the field. An element's sites are numbered in the structure's order.", "The structure's stability wasn't tested in HSE06.", "The remaining notes are on the crystal's structure and ground state.", "Without a U, the gap in r²SCAN+rVV10 of a compound with moments on an open d shell can be several times too narrow.", "r²SCAN+rVV10 can choose the wrong magnetic order, or give one to a crystal that really has none."], "caution": "Some of these results are doubtful; see the notes after them.", "values": {"electronic_permittivity": 8.39, "refractive_index": 2.9, "principal_refractive_indices": [2.457, 3.073, 3.114], "birefringence": 0.656, "reflectance_below_the_gap": 0.237, "electronic_polarisability_Å3_per_formula_unit": 39.2, "electronic_permittivity_tensor": [[9.42, -0.03, 0.28], [-0.03, 9.69, -0.02], [0.28, -0.02, 6.06]], "born_charges_e": [{"site": "Nb", "mean": 3.82, "tensor": [[4.69, -0.04, 1.23], [0.01, 3.74, -0.07], [0.49, -0.05, 3.03]]}, {"site": "P1", "mean": 2.08, "tensor": [[3.19, -1.64, 0.04], [1.0, 2.9, 0.12], [0.26, 0.06, 0.15]]}, {"site": "P2", "mean": 2.1, "tensor": [[3.14, 1.64, 0.02], [-1.1, 2.83, -0.11], [0.18, -0.06, 0.33]]}, {"site": "Se1", "mean": -1.26, "tensor": [[-0.99, -0.41, 0.05], [-0.36, -2.15, 1.06], [0.19, 0.49, -0.63]]}, {"site": "Se2", "mean": -1.45, "tensor": [[-2.68, 0.78, -0.93], [0.91, -1.16, 0.52], [-0.61, 0.08, -0.52]]}, {"site": "Se3", "mean": -1.29, "tensor": [[-1.86, 0.51, 0.27], [0.6, -1.41, -0.54], [-0.06, -0.25, -0.61]]}, {"site": "Se4", "mean": -1.22, "tensor": [[-1.0, 0.45, 0.1], [0.38, -2.14, -1.0], [0.16, -0.56, -0.52]]}, {"site": "Se5", "mean": -1.46, "tensor": [[-2.61, -0.75, -0.95], [-0.84, -1.14, -0.57], [-0.56, -0.07, -0.64]]}, {"site": "Se6", "mean": -1.31, "tensor": [[-1.89, -0.54, 0.17], [-0.61, -1.46, 0.59], [-0.04, 0.36, -0.58]]}]}, "structure": {"cell": {"a": 6.322, "b": 6.403, "c": 7.506, "alpha": 65.15, "beta": 65.25, "gamma": 60.44}, "sites": [["Nb", "1a", 0, 0, 0], ["P", "1a", 0.6291, 0.5879, 0.1646], ["P", "1a", 0.7304, 0.6987, 0.8297], ["Se", "1a", 0.0848, 0.3825, 0.7405], ["Se", "1a", 0.2516, 0.8746, 0.2546], ["Se", "1a", 0.4156, 0.7461, 0.7475], ["Se", "1a", 0.6155, 0.2143, 0.2565], ["Se", "1a", 0.796, 0.0425, 0.7402], ["Se", "1a", 0.9247, 0.5764, 0.2484]], "relaxed_in": "r²SCAN+rVV10", "starting_structure": "a calculated one from the Alexandria database"}, "ground_state": {"method": "r²SCAN+rVV10", "program": "dft", "energy_above_hull_meV_per_atom": 41, "magnetic_order": "ferromagnetic", "kind_of_order_is_decided_in_this_method": false}, "notes_on_the_results": {"notes": ["Light that passes straight through the layers has indices of 3.067 and 3.114, which differ by 0.047.", "Where the gap without exact exchange is narrow or closed, as it is here, HSE06's electronic permittivity can be far off.", "The remaining notes are on the crystal's structure and ground state.", "The crystal's relaxation began in space group R3 with 9 atoms in the primitive cell, and didn't keep that symmetry.", "The magnetic order is undecided, since an order that lay near or below parallel spins in rougher runs has no final run on this structure."]}, "run_times": {"this_property": ["HSE06 single point (9 atoms, 48 k-points, spin-polarised): 70 s on 16 vCPUs (Intel Xeon).", "HSE06 DFPT permittivity and Born charges with their ground state (9 atoms, 48 k-points, further k-points of its own for the field's response, spin-polarised): 29 min on 32 vCPUs (Intel Xeon).", "Together these used 16 vCPU-hours."]}}